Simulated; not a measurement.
{"reaction": "[Fe(C₆H₄O₂)(H₂O)₄]⁺ + C₆H₄O₂²⁻ ⇌ [Fe(C₆H₄O₂)₂(H₂O)₂]⁻ + 2 H₂O", "what": "Binding of C₆H₄O₂²⁻, to give Fe(III) with 2 × catecholate, at a net charge of −1", "ligand": {"name": "catecholate", "as_a_neutral_molecule": "C₆H₆O₂", "SMILES_without_its_movable_protons,_and_with_its_donors_numbered": "[O-:1]c1ccccc1[O-:2]"}, "about": "An equilibrium in water at 25 °C and infinite dilution, of the sort that decides what wet etches, cleans and polishes dissolve and keep in solution. A complex here has one central atom, and is given in its lowest form found, with whatever number of bound waters that has. Ions and ligands are crossed to fill series, so many of these species would really precipitate, polymerise or react further, or form too slowly to be seen, and none of that is considered.", "series": ["Binding of C₆H₄O₂²⁻, to give M(III) with 2 × catecholate, at a net charge of −1", "Binding of L, with a charge of −2, to give Fe(III) with 2 × L, at a net charge of −1", "Binding of C₆H₄O₂²⁻, to give Fe(III) with n × catecholate, at a net charge of +3 − 2n"], "method": {"solvent": "There are two models of the water, both inside a continuum. The fuller one gives each solute 12 explicit outer waters, beyond any that are bound to its centre. The other has no outer waters. The continuum has no hydrogen bonds, and hydrates small or highly charged ions too weakly, so without outer waters a reaction that neutralises charge is often too favourable by many powers of ten.", "structures": "The learned potential OrbMol-v2, with a cheap continuum and corrections from DFT, searched the number of bound waters, the donors, the protons' places, the shape and the conformation. The lowest forms were then relaxed in B3LYP-D4 by PySCF, in C-PCM water with SMD's radii, with def2-SVP on H to F, def2-TZVP on heavier atoms (less the main groups' f functions), and diffuse functions on N, chalcogens and halogens. They were ranked by their free energy in ωB97M-V, the main method, less 8 kJ/mol for each bound water, which is our estimate of its gain from outer waters. The lowest was given outer waters, as were any close second and any likely form with one or two more bound waters, which may last only among outer ones. The lowest of those was then taken, by that method and the potential's vibrations, or by DFT's own where those were in doubt. It's used in every method. The model with no outer waters uses the form from which that cluster was begun, which needn't be its own lowest. Except under its clusters, a species is described below as it is with no outer waters.", "outer_waters": "The learned potential searched about 250 arrangements of the outer waters on that form, and B3LYP-D4 relaxed the whole of the likeliest cluster in which the solute keeps its protons and ligands. Its vibrations are from one-sided differences of DFT's forces, less the potential's estimate of their anharmonic error. A solute X has the chemical potential of X(H₂O)₁₂, less that of (H₂O)₁₂ at a twelfth of the liquid's concentration. One minimum so stands for the liquid's many arrangements. Bound waters may come off as it relaxes, which leaves more than 12 outer ones, and those further ones are subtracted at water's own chemical potential. The solute's conformation isn't searched again among the waters, so it may keep an inner hydrogen bond that they would really open. A free ligand, or an ion with only water's ligands, usually has the mean of two or three independent searches. Any CCSD(T) value with outer waters is ωB97M-V's, plus what CCSD(T) changes in the reaction without them, in which each proton is for this counted as H₃O⁺ less H₂O. There is none if a species has another form among the waters.", "free_energies": "All methods share the terms for nuclear motion: a rigid rotor with B3LYP-D4's unscaled harmonic vibrations, from differences of its forces, with Grimme's free-rotor entropy for modes under about 100 cm⁻¹. Small imaginary wavenumbers, which waters' nearly free turns often give, count as real. The terms include the spin's multiplicity and the symmetry number, which for a complex and its clusters is that of its donors on the nearest ideal polyhedron, halved if it's chiral and its ligand isn't. A linear complex has the whole molecule's, if that is larger. Other forms, conformers and orbital degeneracy aren't counted. Solutes are at 1 mol/L, and water is the pure liquid.", "stand_ins": "So it searched again, with a closed-shell element standing in for the centre, for the forms of [Fe(C₆H₄O₂)(H₂O)₄]⁺, and for the forms and outer waters of [Fe(C₆H₄O₂)₂(H₂O)₂]⁻. DFT relaxed both results with the real element, and the second was taken if it was clearly lower or a new form.", "energies": "Final energies are single points by PySCF, in the def2-TZVPD basis with density fitting, in SMD's continuum of water at 25 °C, with SMD18's radii for Br and I and at least 2 Å for each metal. Elements past Kr have def2's scalar-relativistic core potentials, and there is no other relativity, no spin–orbit coupling and no counterpoise correction. The second continuum is C-PCM, with 1.2 times the van der Waals radii (1.32 Å for H, and at least 2.4 Å for metals) and no surface tensions. The values in a vacuum are on the same structures. There most ions with two or more negative charges don't bind their last electrons, which only the basis holds in. Open shells are unrestricted. Several fillings of the centre's open shell were tried where its levels lie close.", "water": "With outer waters, a water molecule's chemical potential is the step from (H₂O)₁₂ to (H₂O)₁₃, by the means of about 16 searches of each. Without them, it's that of one molecule in the continuum, at 55.34 mol/L.", "properties": "Charges, spins and Wiberg's bond orders are of ωB97M-V's orbitals in SMD, in intrinsic atomic orbitals that are built on the free atoms' Hartree–Fock orbitals. The frontier levels are that calculation's too, where the lowest empty one is often a diffuse state, and the dipole is about the centre of mass.", "tests": "Of 464 species that were searched again with twice the starts, 13 came out over 14 kJ/mol lower with outer waters, which is 2.5 powers of ten in a constant, and 13 as much higher. The largest fall was 25 kJ/mol. Of 925 searches of outer waters on ions that had several, 1 ended over 25 kJ/mol above their middle one, or the lower of two. Such a stray is left out, but wouldn't be noticed in a complex with a ligand, which nearly always has only one. In 189 reactions with no outer waters, ωB97M-V/def2-QZVPPD was 2.9 kJ/mol from the main method on average (4.2% of their free energies' mean size). In 189 reactions with no outer waters, ωB97M-V by Psi4 was 0.9 kJ/mol from the main method on average (1.3% of their free energies' mean size).", "runs": "The runs below include those on rival forms, whose warnings needn't apply to the forms that are used."}, "doubts": ["Some of these results are doubtful; see the notes after them."], "results": [{"model": "with 12 outer waters", "equation": "[Fe(C₆H₄O₂)(H₂O)₄]⁺ + C₆H₄O₂²⁻ ⇌ [Fe(C₆H₄O₂)₂(H₂O)₂]⁻ + 2 H₂O", "known_error": "Against 553 binding constants that were measured, or follow from measured constants, ωB97M-V's values with 12 outer waters were 2.5 powers of ten off on average (50% of their mean size), with a mean error of +1.8. The other methods' average misses were: PBE0-D3(BJ) 3.3, r²SCAN-D4 2.9, CCSD(T) 2.5 (on 131). Between like-charged cases that differ only in the ion or the ligand, the 2741 changes were off by 67% of their measured mean size, and 92% of the 1754 of a power of ten or more had the right sign. Within one oxidation state, the 2708 changes were off by 67% of their measured mean size, and 92% of the 1736 of a power of ten or more had the right sign. The check of ωB97M-V, whose marks were 2 powers of ten, 50% and 85%, was missed. For the 172 with a ligand that we class, like this one, as binding by two donors, the mean error was +2.3, with a standard deviation of 1.8. For the 7 with this case's charges, the mean error was +0.3, with a standard deviation of 2.8. For the 19 with this ion, the mean error was +2.4, with a standard deviation of 4.2. For the 9 with this ligand, the mean error was +2.7, with a standard deviation of 2.2.", "scatter": "Independent searches of one solute's outer waters scatter by about 6 kJ/mol, which here is a standard deviation of about 1.5 in the value.", "log₁₀ K of binding": {"ωB97M-V": 20.3, "PBE0-D3(BJ)": 18.0, "r²SCAN-D4": 17.2}, "agreement": "The 3 methods agree in sign, and span 3.1, or 15% of ωB97M-V's value. They share the structures and the model of the water, whose errors aren't in that spread."}, {"model": "with no outer waters", "equation": "[Fe(C₆H₄O₂)(H₂O)₄]⁺ + C₆H₄O₂²⁻ ⇌ [Fe(C₆H₄O₂)₂(H₂O)₂]⁻ + 2 H₂O", "known_error": "Against 553 binding constants that were measured, or follow from measured constants, ωB97M-V's values with no outer waters were 9.3 powers of ten off on average (185% of their mean size), with a mean error of +9.3. The other methods' average misses were: PBE0-D3(BJ) 10.0, r²SCAN-D4 10.1, LC-ωPBE-D3(BJ) 10.4, CCSD(T) 9.1 (on 188). Between like-charged cases that differ only in the ion or the ligand, the 2741 changes were off by 121% of their measured mean size, and 93% of the 1754 of a power of ten or more had the right sign. Within one oxidation state, the 2708 changes were off by 120% of their measured mean size, and 93% of the 1736 of a power of ten or more had the right sign. The check of ωB97M-V, whose marks were 2 powers of ten, 50% and 85%, was missed. For the 172 with a ligand that we class, like this one, as binding by two donors, the mean error was +9.8, with a standard deviation of 4.6. For the 7 with this case's charges, the mean error was +9.1, with a standard deviation of 3.3. For the 19 with this ion, the mean error was +18.2, with a standard deviation of 9.7. For the 9 with this ligand, the mean error was +15.7, with a standard deviation of 6.3.", "log₁₀ K of binding": {"ωB97M-V": 27.6, "PBE0-D3(BJ)": 28.8, "r²SCAN-D4": 31.6, "LC-ωPBE-D3(BJ)": 26.8}, "agreement": "The 4 methods agree in sign, and span 4.8, or 17% of ωB97M-V's value. They share the structures and the model of the water, whose errors aren't in that spread.", "in_another_continuum": {"ωB97M-V in C-PCM": 35.0}}], "free_energy's_parts_kJ_per_mol": {"ωB97M-V energy in a vacuum": -1033.5, "ωB97M-V SMD solvation": 878.9, "B3LYP-D4 nuclear motion, with spin and symmetry": -2.6, "total with no outer waters": -157.3, "ωB97M-V change to the model with outer waters": 41.5, "total with 12 outer waters": -115.8}, "species": [{"species": "[Fe(C₆H₄O₂)(H₂O)₄]⁺", "spin": "sextet", "spins_tried": ["sextet"], "ωB97M-V_⟨S²⟩": 8.772, "coordination_number": 6, "shape": "octahedral", "opposite_each_other": ["H₂O and H₂O", "H₂O and phenolic O of C₆H₄O₂", "H₂O and phenolic O of C₆H₄O₂"], "bonds_to_the_centre": [{"donor": "phenolic O of C₆H₄O₂", "B3LYP-D4_lengths_Å": [2.036, 2.037], "ωB97M-V_bond_orders": [0.24, 0.24]}, {"donor": "H₂O", "B3LYP-D4_lengths_Å": [2.131, 2.157, 2.171, 2.177], "ωB97M-V_bond_orders": [0.16, 0.15, 0.15, 0.15]}], "ωB97M-V_charges_e": {"Fe": 1.46, "C₆H₄O₂": -0.81, "H₂O, on average": 0.09}, "ωB97M-V_spin_on_the_centre": 3.82, "most_positive_proton": {"on": "O", "ωB97M-V_charge_e": 0.436, "B3LYP-D4_bond_length_Å": 0.971}, "ωB97M-V_levels_eV": {"highest filled": -7.956, "lowest empty": -1.573}, "ωB97M-V_dipole_D": 11.04, "ωB97M-V_SMD_solvation_energy_kJ_per_mol": -313.6, "B3LYP-D4_zero_point_energy_kJ_per_mol": 481.6, "symmetry_number": 2, "searched": {"relaxations by the learned potential": 704, "constitutions ranked by DFT": 75, "forms that DFT began to relax": 19}, "other_forms": [{"form": "[Fe(C₆H₄O₂)(H₂O)₃]⁺", "spin": "sextet", "shape": "trigonal bipyramidal", "donors": {"phenolic O of C₆H₄O₂": 2, "H₂O": 3}, "free_energy_above_it_with_no_outer_waters_kJ_per_mol": {"ωB97M-V": 10.7, "PBE0-D3(BJ)": 14.6, "r²SCAN-D4": 31.7, "LC-ωPBE-D3(BJ)": 4.2}}], "its_clusters_with_outer_waters": [{"hydrogen_bonds_given_to_the_outer_waters": 8, "hydrogen_bonds_taken_from_them": 5, "ωB97M-V_charge_on_them_e": 0.28, "B3LYP-D4_bonds_to_the_centre_Å": {"phenolic O of C₆H₄O₂": [2.008, 2.02], "H₂O": [2.086, 2.119, 2.149, 2.191]}, "ωB97M-V_chemical_potential_less_that_with_no_outer_waters_kJ_per_mol": -14.3}]}, {"species": "C₆H₄O₂²⁻", "spin": "singlet", "ωB97M-V_most_negative_donor's_charge_e": -0.92, "ωB97M-V_levels_eV": {"highest filled": -6.271, "lowest empty": 1.374}, "ωB97M-V_dipole_D": 12.17, "ωB97M-V_SMD_solvation_energy_kJ_per_mol": -926.7, "B3LYP-D4_zero_point_energy_kJ_per_mol": 218.0, "symmetry_number": 2, "searched": {"relaxations by the learned potential": 132, "constitutions ranked by DFT": 1, "forms that DFT began to relax": 3}, "its_clusters_with_outer_waters": [{"hydrogen_bonds_given_to_the_outer_waters": 0, "hydrogen_bonds_taken_from_them": 6, "ωB97M-V_charge_on_them_e": -0.68, "ωB97M-V_chemical_potential_less_that_with_no_outer_waters_kJ_per_mol": -67.7}, {"hydrogen_bonds_given_to_the_outer_waters": 0, "hydrogen_bonds_taken_from_them": 6, "ωB97M-V_charge_on_them_e": -0.68, "ωB97M-V_chemical_potential_less_that_with_no_outer_waters_kJ_per_mol": -67.4}, {"hydrogen_bonds_given_to_the_outer_waters": 0, "hydrogen_bonds_taken_from_them": 6, "ωB97M-V_charge_on_them_e": -0.65, "ωB97M-V_chemical_potential_less_that_with_no_outer_waters_kJ_per_mol": -65.4}]}, {"species": "[Fe(C₆H₄O₂)₂(H₂O)₂]⁻", "spin": "sextet", "spins_tried": ["sextet"], "ωB97M-V_⟨S²⟩": 8.759, "coordination_number": 6, "shape": "distorted octahedral", "opposite_each_other": ["H₂O and phenolic O of C₆H₄O₂", "H₂O and phenolic O of C₆H₄O₂", "phenolic O of C₆H₄O₂ and phenolic O of C₆H₄O₂"], "bonds_to_the_centre": [{"donor": "phenolic O of C₆H₄O₂", "B3LYP-D4_lengths_Å": [1.986, 1.988, 1.993, 1.994], "ωB97M-V_bond_orders": [0.39, 0.36, 0.39, 0.35]}, {"donor": "H₂O", "B3LYP-D4_lengths_Å": [2.228, 2.234], "ωB97M-V_bond_orders": [0.14, 0.14]}], "ωB97M-V_charges_e": {"Fe": 1.82, "C₆H₄O₂, on average": -1.49, "H₂O, on average": 0.08}, "ωB97M-V_spin_on_the_centre": 4.24, "most_positive_proton": {"on": "O", "ωB97M-V_charge_e": 0.432, "B3LYP-D4_bond_length_Å": 0.971}, "ωB97M-V_levels_eV": {"highest filled": -7.317, "lowest empty": -0.208}, "ωB97M-V_dipole_D": 9.78, "ωB97M-V_SMD_solvation_energy_kJ_per_mol": -299.8, "B3LYP-D4_zero_point_energy_kJ_per_mol": 580.4, "symmetry_number": 1.0, "searched": {"relaxations by the learned potential": 1536, "constitutions ranked by DFT": 121, "forms that DFT began to relax": 34}, "other_forms": [{"form": "[Fe(C₆H₄O₂)(C₆H₅O₂)(OH)(H₂O)]⁻", "spin": "sextet", "shape": "square pyramidal", "donors": {"phenolic O of C₆H₄O₂": 2, "phenolic O of C₆H₅O₂": 1, "H₂O": 1, "OH": 1}, "the_ligands'_movable_protons_are_on": {"phenolic O": 1}, "free_energy_above_it_with_no_outer_waters_kJ_per_mol": {"ωB97M-V": 14.4, "PBE0-D3(BJ)": 12.4, "r²SCAN-D4": 19.5, "LC-ωPBE-D3(BJ)": 8.9}}, {"form": "[Fe(C₆H₄O₂)₂(H₂O)]⁻", "spin": "sextet", "shape": "trigonal bipyramidal", "donors": {"phenolic O of C₆H₄O₂": 4, "H₂O": 1}, "free_energy_above_it_with_no_outer_waters_kJ_per_mol": {"ωB97M-V": 8.0, "PBE0-D3(BJ)": 2.7, "r²SCAN-D4": 9.4, "LC-ωPBE-D3(BJ)": 1.1}}], "B3LYP-D4_harmonic_wavenumbers_cm⁻¹": "18 28 50 54 65 90 99 120 135 154 162 198 210 218 220 240 274 286 318 330 332 411 422 468 469 487 511 520 530 538 538 579 579 605 606 615 617 754 755 764 765 805 807 867 867 875 876 940 941 982 983 1037 1037 1106 1107 1140 1141 1230 1231 1281 1282 1290 1290 1352 1356 1474 1475 1484 1488 1573 1577 1608 1608 1619 1619 3163 3163 3169 3170 3178 3178 3188 3188 3748 3752 3825 3828", "B3LYP-D4_atoms_Å": "Fe 0.000 0.000 0.000; O 0.337 0.695 -1.839; C -0.376 0.045 -2.764; C -0.403 0.390 -4.122; C -1.186 -0.350 -5.022; C -1.944 -1.436 -4.570; C -1.930 -1.793 -3.212; C -1.152 -1.065 -2.302; O -1.073 -1.342 -0.996; H 0.194 1.239 -4.465; H -1.200 -0.074 -6.080; H -2.553 -2.011 -5.273; H -2.521 -2.639 -2.848; O 1.736 -0.932 0.297; C 1.894 -1.329 1.563; C 3.061 -1.925 2.061; C 3.131 -2.319 3.406; C 2.038 -2.120 4.258; C 0.863 -1.523 3.774; C 0.777 -1.123 2.434; O -0.299 -0.548 1.888; H 3.908 -2.078 1.386; H 4.045 -2.782 3.787; H 2.096 -2.429 5.305; H 0.004 -1.362 4.432; O 0.883 1.929 0.680; O -1.886 1.178 0.217; H -2.347 1.280 -0.631; H 1.301 2.413 -0.051; H 1.589 1.797 1.335; H -1.734 2.083 0.535", "forms_compared_with_outer_waters": {"about": "Each is from its own search, and as DFT left it. Their free energies are by ωB97M-V and the learned potential's vibrations, and are unsure by about 10 kJ/mol. ", "forms": [{"form": "[Fe(C₆H₄O₂)₂(H₂O)₂]⁻", "spin": "sextet", "shape": "octahedral", "donors": {"phenolic O of C₆H₄O₂": 4, "H₂O": 2}, "free_energy_kJ_per_mol": 0}, {"form": "[Fe(C₆H₄O₂)(C₆H₅O₂)(OH)(H₂O)]⁻", "spin": "sextet", "shape": "trigonal bipyramidal", "donors": {"phenolic O of C₆H₄O₂": 2, "phenolic O of C₆H₅O₂": 1, "H₂O": 1, "OH": 1}, "the_ligands'_movable_protons_are_on": {"phenolic O": 1}, "free_energy_kJ_per_mol": 29}]}, "its_clusters_with_outer_waters": [{"hydrogen_bonds_given_to_the_outer_waters": 4, "hydrogen_bonds_taken_from_them": 9, "ωB97M-V_charge_on_them_e": -0.32, "B3LYP-D4_bonds_to_the_centre_Å": {"phenolic O of C₆H₄O₂": [2.013, 2.018, 2.018, 2.021], "H₂O": [2.105, 2.192]}, "ωB97M-V_chemical_potential_less_that_with_no_outer_waters_kJ_per_mol": -57.7}], "the_first_cluster's_B3LYP-D4_atoms_Å": "Fe 0.000 0.000 0.000; O 0.659 0.348 -1.875; C 0.143 -0.488 -2.791; C 0.398 -0.395 -4.164; C -0.166 -1.336 -5.039; C -0.984 -2.359 -4.546; C -1.251 -2.454 -3.172; C -0.689 -1.524 -2.290; O -0.879 -1.541 -0.960; H 1.036 0.410 -4.535; H 0.035 -1.264 -6.111; H -1.421 -3.090 -5.231; H -1.889 -3.247 -2.775; O 1.578 -1.037 0.721; C 1.316 -1.661 1.881; C 2.206 -2.533 2.518; C 1.831 -3.155 3.718; C 0.573 -2.910 4.280; C -0.325 -2.034 3.652; C 0.042 -1.407 2.456; O -0.741 -0.536 1.793; H 3.184 -2.719 2.068; H 2.528 -3.837 4.212; H 0.285 -3.399 5.214; H -1.308 -1.829 4.083; O 1.057 1.848 0.525; O -1.618 1.313 -0.298; H -2.291 1.003 -0.960; H 0.955 2.486 -0.217; H 2.026 1.635 0.561; H -2.127 1.670 0.477; O -3.527 -1.811 -0.362; H -2.553 -1.824 -0.524; H -3.606 -1.416 0.535; O -0.170 -4.019 -0.087; H -0.488 -3.116 -0.337; H 0.057 -3.941 0.852; O 0.773 3.029 -1.998; H -0.072 3.446 -2.224; H 0.633 2.055 -2.123; O 3.579 0.770 0.508; H 3.002 -0.011 0.693; H 3.700 0.708 -0.466; O -3.380 -0.529 2.134; H -3.634 -0.989 2.948; H -2.384 -0.586 2.089; O -0.402 1.955 3.002; H 0.177 2.250 2.273; H -0.567 1.021 2.741; O 3.150 2.954 -3.556; H 3.360 2.058 -3.211; H 2.307 3.159 -3.103; O -3.484 0.377 -2.021; H -3.635 -0.440 -1.481; H -3.016 0.062 -2.810; O 2.358 -2.998 -1.007; H 1.557 -3.543 -0.864; H 2.176 -2.212 -0.436; O 3.353 0.476 -2.266; H 3.486 -0.394 -2.705; H 2.378 0.484 -2.095; O -2.966 2.222 1.881; H -2.130 2.302 2.394; H -3.288 1.320 2.100; O 3.172 -2.089 -3.434; H 2.377 -1.865 -3.944; H 2.822 -2.471 -2.587"}], "notes_on_the_results": {"doubts": ["[Fe(C₆H₄O₂)(H₂O)₄]⁺: Its C₆H₄O₂ has a spin population of 1.0 in ωB97M-V, and so is largely a radical. The centre's oxidation state is only formal.", "[Fe(C₆H₄O₂)(H₂O)₄]⁺: In a cluster with outer waters: Its C₆H₄O₂ has a spin population of 0.8 in ωB97M-V, and so is largely a radical. The centre's oxidation state is only formal."]}, "run_times": ["a search by a learned potential (OrbMol-v2, with a cheap continuum), with single points by B3LYP-D4 in C-PCM water in PySCF, 3 runs (3 to 31 atoms): 18 to 1,928 s each on 8 vCPUs (AMD EPYC).", "relaxation of the likeliest forms by B3LYP-D4 in C-PCM water, in PySCF, 8 runs (28 to 34 atoms): 1,092 to 3,711 s each on 16 vCPUs (AMD EPYC, Intel Xeon).", "a search by a learned potential (OrbMol-v2, with a cheap continuum), with single points and forces by B3LYP-D4 in C-PCM water in PySCF, 2 runs (28 to 31 atoms): 2,143 to 2,901 s each on 8 vCPUs (AMD EPYC).", "relaxation of the likeliest forms by B3LYP-D4 in C-PCM water, in PySCF (22 atoms): 595 s on 8 vCPUs (Intel Xeon).", "a search by a learned potential (OrbMol-v2, with a cheap continuum and a closed-shell stand-in for the centre), with single points and forces by B3LYP-D4 in C-PCM water in PySCF (28 atoms): 1,517 s on 8 vCPUs (AMD EPYC).", "relaxation of the likeliest forms by B3LYP-D4 in C-PCM water, in PySCF, 2 runs (3 to 12 atoms): 17 to 85 s each on 4 vCPUs (AMD EPYC).", "vibrations by B3LYP-D4 in C-PCM water, in PySCF, 2 runs (3 to 12 atoms): 5 to 221 s each on 4 vCPUs (AMD EPYC).", "def2-TZVPD single points in PySCF, in four functionals in SMD water, and in ωB97M-V also in C-PCM and a vacuum, 5 runs (3 to 25 atoms): 11 to 1,796 s each on 4 vCPUs (AMD EPYC, Intel Xeon).", "def2-TZVPD single points in PySCF, in four functionals in SMD water, and in ωB97M-V also in C-PCM and a vacuum, 7 runs (28 to 31 atoms): 1,308 to 3,363 s each on 8 vCPUs (AMD EPYC, Intel Xeon).", "vibrations by B3LYP-D4 in C-PCM water, in PySCF, 2 runs (22 to 25 atoms): 848 to 1,081 s each on 16 vCPUs (AMD EPYC, Intel Xeon).", "a search of outer waters by a learned potential (OrbMol-v2, with a cheap continuum), 6 runs (48 to 67 atoms): 1,015 to 2,494 s each on 32 vCPUs (AMD EPYC).", "relaxation with outer waters by B3LYP-D4 in C-PCM water, in PySCF, 5 runs (61 to 67 atoms): 2,004 to 6,634 s each on 32 vCPUs (AMD EPYC, Intel Xeon).", "vibrations with outer waters by B3LYP-D4 in C-PCM water, in PySCF, 18 runs (48 to 67 atoms): 985 to 7,029 s each on 32 vCPUs (AMD EPYC, Intel Xeon).", "def2-TZVPD single points in PySCF, in three functionals in SMD water (61 atoms): 2,118 s on 32 vCPUs (AMD EPYC).", "relaxation with outer waters by B3LYP-D4 in C-PCM water, in PySCF, 3 runs (48 atoms): 545 to 1,096 s each on 16 vCPUs (AMD EPYC).", "def2-TZVPD single points in PySCF, in three functionals in SMD water, 3 runs (48 atoms): 778 to 1,150 s each on 16 vCPUs (AMD EPYC, Intel Xeon).", "a search by a learned potential (OrbMol-v2, with a cheap continuum), with single points by B3LYP-D4 in C-PCM water in PySCF (37 atoms): 1,059 s on 16 vCPUs (Intel Xeon).", "a search by a learned potential (OrbMol-v2, with a cheap continuum), with single points and forces by B3LYP-D4 in C-PCM water in PySCF, 2 runs (37 atoms): 1,774 to 4,056 s each on 16 vCPUs (AMD EPYC, Intel Xeon).", "a search by a learned potential (OrbMol-v2, with a cheap continuum and a closed-shell stand-in for the centre), with single points by B3LYP-D4 in C-PCM water in PySCF (34 atoms): 781 s on 16 vCPUs (Intel Xeon).", "a search by a learned potential (OrbMol-v2, with a cheap continuum and a closed-shell stand-in for the centre), with single points and forces by B3LYP-D4 in C-PCM water in PySCF, 2 runs (37 atoms): 1,635 to 2,436 s each on 16 vCPUs (AMD EPYC).", "def2-TZVPD single points in PySCF, in four functionals in SMD water, and in ωB97M-V also in C-PCM and a vacuum, 2 runs (34 atoms): 1,221 to 2,264 s each on 16 vCPUs (AMD EPYC, Intel Xeon).", "vibrations by B3LYP-D4 in C-PCM water, in PySCF, 3 runs (28 to 31 atoms): 1,254 to 1,653 s each on 32 vCPUs (AMD EPYC).", "a search of outer waters by a learned potential (OrbMol-v2, with a cheap continuum), with a closed-shell stand-in for the centre, 2 runs (67 atoms): 1,827 to 2,076 s each on 32 vCPUs (AMD EPYC).", "def2-TZVPD single points in PySCF, in three functionals in SMD water, 2 runs (67 atoms): 1,839 to 2,094 s each on 60 vCPUs (Intel Xeon)."]}